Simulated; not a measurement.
{"formula": "La6SnGe2Te3", "space_group": "C2/m", "property": "Mössbauer parameters", "of": {"nucleus": "119Sn"}, "method": {"name": "r²SCAN+rVV10", "program": "dft", "known_error": "In our tests its isomer shifts missed 27 measured ones by 0.12 mm/s on average, and its splittings were typically a quarter off, and too large for tin(II)."}, "notes": ["The parameters are for atoms at rest. Velocities are for the γ ray of 23.87 keV. The splitting has the sign of eQVzz, for the excited level's tabulated quadrupole moment Q of −132 mb (Stone, IAEA, INDC(NDS)-0833, 2021).", "The isomer shift is against CaSnO₃ or SnO₂, from the density at the nucleus by a straight line that is fitted to the measured shifts of 27 sites. How well it ranks similar crystals hasn't been tested.", "Spin–orbit coupling is left out, which can move the gradients at and beside Sn and Te. In our tests it moved some heavy elements' by next to nothing, and Bi's in Bi₂Se₃ by over half.", "Where the asymmetry is near 1, the signs and Vzz's axis say little."], "structure": {"cell": {"a": 19.903, "b": 4.524, "c": 9.165, "beta": 103.94}, "sites": [["La", "4i", 0.1658, 0, 0.1021], ["La", "4i", 0.1728, 0, 0.569], ["La", "4i", 0.4927, 0, 0.7518], ["Sn", "2a", 0, 0, 0], ["Ge", "4i", 0.3322, 0, 0.6648], ["Te", "2c", 0, 0, 0.5], ["Te", "4i", 0.335, 0, 0.1675]], "relaxed_in": "r²SCAN+rVV10", "starting_structure": "a calculated one from the Alexandria database"}, "values": {"sites": {"Sn": {"isomer_shift_mm_per_s": 2.02, "quadrupole_splitting_mm_per_s": 0.27, "Vzz_1e21_V_per_m2": -2.93, "asymmetry": 0.91, "Vzz_axis": "at 62° to its shortest bond (to La)"}}}, "ground_state": {"method": "r²SCAN+rVV10", "program": "dft", "energy_above_hull_meV_per_atom": 21, "magnetic_order": "none"}, "notes_on_the_results": {"notes": ["At Sn, a coarser mesh of k-points changes the quadrupole splitting by 0.05 mm/s.", "By Löwdin's projections, Sn's valence shell holds 1.39 s and 3.22 p electrons, of which the p orbital along the axis of Vzz holds 1.08 electrons, and the two across it 1.07 each on average. These counts move charge from anions to cations, so they compare only between sites with like neighbours, and to about 0.03 electron. In our tests an imbalance of under 0.2 electron followed the gradient poorly. In a few test crystals an s electron was worth about +3.6 mm/s of shift, and a p electron −0.4."]}, "run_times": {"this_property": ["r²SCAN+rVV10 single point with electric field gradients, 2 runs (12 atoms): 24 s (240 k-points) and 43 s (525 k-points) on 16 vCPUs (AMD EPYC).", "r²SCAN+rVV10 single point (12 atoms, 240 k-points): 33 s on 16 vCPUs (AMD EPYC).", "Together these used 27 vCPU-minutes."]}}